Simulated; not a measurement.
{"formula": "MnCrSb2O8", "space_group": "Cmmm", "property": "electronic permittivity and Born charges", "method": {"name": "HSE06 perturbation theory, with the ions held, on the structure from r²SCAN+U (U = 1.7 eV on Mn and 1 eV on Cr), in its magnetic order and averaged over that order's domains", "program": "dft", "known_error": "In our tests of HSE06 on 15 magnetic insulators, beside four in which it gave no value or didn't finish, the electronic permittivity was typically 6% from the measured one, and no crystal's mean error was much over 10%, except in two compounds of Eu, whose values were 20 and 51% too high."}, "notes": ["The indices and the reflectance, at normal incidence, hold well below the gap and above the vibrations, and the polarisability is by Clausius and Mossotti's relation. A single permittivity is a mean over directions, and the single index and the reflectance follow from the mean electronic permittivity. The principal indices are listed lowest first, and the birefringence is their spread.", "Tensors have x along a and y in the plane of a and b, and a Born tensor is that of the atom at its site's listed position, with a row for each direction of the field. An element's sites are numbered in the structure's order.", "The structure's stability wasn't tested in HSE06.", "The values leave out spin–orbit coupling.", "The remaining notes are on the crystal's structure and ground state.", "In our tests on oxides, the gap in r²SCAN with a U missed measured ones by 0.5 eV on average, and was about as often too wide as too narrow.", "r²SCAN+U can choose the wrong magnetic order, or give one to a crystal that really has none."], "caution": "Some of these results are doubtful; see the notes after them.", "values": {"electronic_permittivity": 4.42, "refractive_index": 2.1, "principal_refractive_indices": [1.972, 2.101, 2.229], "birefringence": 0.257, "reflectance_below_the_gap": 0.126, "electronic_polarisability_Å3_per_formula_unit": 16.8, "electronic_permittivity_tensor": [[4.41, 0, 0], [0, 3.89, 0], [0, 0, 4.97]], "born_charges_e": [{"site": "Mn", "mean": 3.49, "tensor": [[2.93, 0, 0], [0, 3.23, 0], [0, 0, 4.32]]}, {"site": "Cr", "mean": 3.44, "tensor": [[2.55, 0, 0], [0, 3.68, 0], [0, 0, 4.11]]}, {"site": "Sb", "mean": 5.02, "tensor": [[5.69, 0, 0], [0, 3.91, 0], [0, 0, 5.45]]}, {"site": "O1", "mean": -2.03, "tensor": [[-1.39, 0, 0], [0, -2.35, 0], [0, 0, -2.36]]}, {"site": "O2", "mean": -2.15, "tensor": [[-1.33, 0, 0], [0, -2.77, 0], [0, 0, -2.36]]}, {"site": "O3", "mean": -2.15, "tensor": [[-2.85, 0, -0.08], [0, -1.13, 0], [-0.07, 0, -2.47]]}]}, "structure": {"cell": {"a": 6.42, "b": 6.768, "c": 6.093}, "sites": [["Mn", "2a", 0, 0, 0], ["Cr", "2d", 0, 0, 0.5], ["Sb", "4l", 0, 0.5, 0.2485], ["O", "4i", 0, 0.3117, 0], ["O", "4j", 0, 0.3068, 0.5], ["O", "8o", 0.1932, 0, 0.2486]], "relaxed_in": "r²SCAN+U (U = 1.7 eV on Mn and 1 eV on Cr)", "starting_structure": "a calculated one from the Alexandria database"}, "ground_state": {"method": "r²SCAN+U", "program": "dft", "energy_above_hull_meV_per_atom": 18, "magnetic_order": "antiferromagnetic"}, "notes_on_the_results": {"notes": ["Where the gap without exact exchange is narrow or closed, as it is here, HSE06's electronic permittivity can be far off."]}, "run_times": {"this_property": ["HSE06 single point (24 atoms, 30 k-points, spin-polarised): 4.8 min on 16 vCPUs (Intel Xeon).", "HSE06 DFPT permittivity and Born charges with their ground state (24 atoms, 30 k-points, further k-points of its own for the field's response, spin-polarised): 10 min on 32 vCPUs (Intel Xeon).", "Together these used 6.8 vCPU-hours."]}}